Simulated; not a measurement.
{"formula": "CuPO4", "space_group": "Cc", "property": "relaxed structure and formation energy", "method": {"name": "r²SCAN+rVV10", "program": "dft", "known_error": "On layered crystals in our tests, it missed measured formation enthalpies by 0.08 eV per atom and volumes by 1.9% on average. Its competing phases and elements may have used any of our builds. Put on one zero, their energies agreed within 0.13 meV per atom in nine of ten, but about one magnetic run in fifty ended in another state."}, "notes": ["A learned potential took the relaxation's first steps, and DFT finished it. No distortion of lower symmetry was looked for, except any that an order of spins or orbitals brings, so the crystal may be unstable against one.", "The hull is built from a list of measured and predicted phases of these elements, in the same method. Most of those were relaxed by a learned potential and then loosely by DFT, which in a few left the potential's cell as it was.", "In our tests the cohesive energies of 22 transition metals missed by 0.4 eV per atom on average, and a compound carries its elements' errors in proportion.", "A label such as O1 counts that element's sites, in the structure's order.", "The formation energy is relative to fcc Cu, black P (measured enthalpies usually start from red P or else from white P, which lies higher) and O₂ molecules.", "In our tests on oxides and fluorides of Cu or Ag that is beyond divalent, the gap in r²SCAN+rVV10 was typically 45 to 65% narrower than HSE06's, which may itself be too wide."], "values": {"formation_energy_eV_per_atom": -1.581, "energy_above_hull_meV_per_atom": 120, "cohesive_energy_eV_per_atom": 4.76, "band_gap_eV": 0.79, "gap_is_direct": false, "least_direct_gap_eV": 1.15, "density_g_per_cm3": 3.85, "volume_Å3_per_atom": 11.4, "magnetic_order": "none", "dimensions_of_bonding": 3, "is_polar": true, "nearest_neighbours_Å": {"P–O": 1.52, "Cu–O": 1.82}, "neighbours": {"Cu": "5 O (4 at 1.82 to 1.87 and 1 at 2.34 Å) [distorted CuO₅ square pyramid; 1 more O at 2.80 Å]", "P": "4 O (2 at 1.52 and 2 at 1.57 Å)", "O1": "1 P at 1.52 Å and 1 Cu at 1.82 Å (P–O–Cu 143°)", "O2": "1 P at 1.57 Å and 1 Cu at 1.83 Å (P–O–Cu 94°)", "O3": "1 P at 1.52 Å and 1 Cu at 1.85 Å (P–O–Cu 121°)", "O4": "1 P at 1.57 Å and 2 Cu at 1.87 and 2.34 Å"}, "shortest_distances_of_other_pairs_Å": {"Cu–P": 2.49, "Cu–Cu": 3.89}, "lowest_mixture_of_other_formulas": [{"formula": "Cu2P2O7", "space_group": "C2/c", "share_of_atoms": 0.917, "formation_energy_eV_per_atom": -1.849, "structure_is_from": "the Materials Project"}, {"formula": "O2", "space_group": "C2/m", "share_of_atoms": 0.083, "formation_energy_eV_per_atom": -0.068, "structure_is_from": "the Materials Project"}], "energy_above_that_mixture_meV_per_atom": 120}, "structure": {"cell": {"a": 5.18, "b": 9.601, "c": 5.778, "beta": 107.84}, "sites": [["Cu", "4a", 0, 0.1374, 0], ["P", "4a", 0.0962, 0.3699, 0.6467], ["O", "4a", 0.137, 0.2846, 0.8767], ["O", "4a", 0.1623, 0.2862, 0.4383], ["O", "4a", 0.3321, 0.0484, 0.0709], ["O", "4a", 0.3451, 0.4715, 0.6908]], "relaxed_in": "r²SCAN+rVV10", "before_relaxation": {"source": "a calculated one from the Alexandria database", "space_group": "Cc", "cell": {"a": 5.256, "b": 10.374, "c": 5.904, "beta": 106.49}, "sites": [["Cu", "4a", 0, 0.148, 0], ["P", "4a", 0.0938, 0.363, 0.6436], ["O", "4a", 0.1329, 0.2884, 0.8757], ["O", "4a", 0.1641, 0.2809, 0.4433], ["O", "4a", 0.3292, 0.0644, 0.0609], ["O", "4a", 0.3363, 0.4589, 0.6798]]}}, "notes_on_the_results": {"notes": ["Through its 5 O, Cu shares an edge with 1 P, and corners with 2 Cu (Cu–O–Cu 136°) and 3 P. Through its 4 O, P shares an edge with 1 Cu, and corners with 3 Cu.", "The crystal's strongest bonds, judged by their lengths, formed layers before its relaxation, and now form a three-dimensional network. A bond that joins them, Cu–O, has shortened from 2.69 to 2.34 Å.", "Another structure of this formula, one built by analogy with a form of AuPO₄, in space group C2/c, lies 38 meV per atom below the crystal. That structure has a formation energy of −1.620 eV per atom and 12.0 Å³ per atom, and is listed with 12 atoms in its primitive cell. On its own mesh of k-points, that structure's gap is 1.0 eV in r²SCAN+rVV10 (a full calculation, which looks between those k-points, may find it up to 1 eV narrower, or closed).", "No lower state came from starting with parallel or opposed spins.", "The band gap is indirect, from the zone-boundary point k = (0, 1, 0) to the zone-boundary point k = (0.5, 0.5, −0.5). The least direct gap lies at the zone-boundary point k = (0.5, 0.5, −0.5). Here k is in the reciprocal axes of the conventional cell."]}, "run_times": {"relaxation_and_ground_state": ["The learned potential PET-MAD, first guess at the structure, which DFT may not use (12 atoms): 20 s on 4 vCPUs (AMD EPYC).", "r²SCAN+rVV10 single point, 2 runs (12 atoms): 17 s (100 k-points, light settings) and 27 s (80 k-points, spin-polarised) on 4 vCPUs (Intel Xeon).", "r²SCAN+rVV10 single point, 3 runs (12 atoms): from 7 s (294 k-points) to 19 s (288 k-points) on 16 vCPUs, summing to 34 s.", "r²SCAN+rVV10 relaxation (12 atoms, 180 k-points, 8 steps): 9 s on 16 vCPUs (AMD EPYC).", "r²SCAN+rVV10 single point with band energies (12 atoms, 180 k-points, bands at 259 k-points): 13 s on 16 vCPUs (AMD EPYC).", "r²SCAN+rVV10 single point with band energies (12 atoms, 180 k-points, bands at 24 k-points): 27 s on 4 vCPUs (Intel Xeon).", "Together these used 21 vCPU-minutes."]}}